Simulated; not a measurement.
{"property": "formation energy and charge levels of a defect in a 2D semiconductor or insulator", "host": "monolayer WSe₂ (2H)", "formula": "WSe2", "defect": "an adatom of B", "symbol": "B_ad", "series": ["Adatoms on monolayer WSe₂, with what is put in changing", "Monolayers with B as an adatom, with the host changing"], "method": "Plane-wave PAW DFT in our DFT code, on a free-standing monolayer that repeats only in its plane, with no symmetry and no vibrations. r²SCAN+rVV10 made 108 rough relaxations in a cell of 48 sites at one k-point, from different sites, remade bonds, random moves and net spins, and from the lowest neutral shapes among 120 relaxations in the learned potential PET-MAD and in another. r²SCAN+rVV10 relaxed the lowest few at each charge in the main cell of 108 sites at Γ, and HSE06, which has no dispersion here, relaxed the lowest few of those, and each charge's shape at the next. r²SCAN+rVV10 also tried HSE06's lowest. rev-vdW-DF2 relaxed only r²SCAN+rVV10's lowest, or failing that HSE06's. Each of these three functionals has its own lattice, which is held. Forces were brought under 0.025 eV/Å. The charges from −2 to +2 were tried. The screened hybrid is a single point on HSE06's structure. It is r²SCAN with a share of exact exchange that follows the sheet's calculated screening, from 6% at short range to 100% at long range. Spin–orbit coupling is only in the values that name it, which are single points with any moment along the normal. Each listed charge's lowest state in the main cell was tested by our DFT code's search for lower electronic states. A charged cell is corrected to a lone defect by our own form of the dielectric-slab correction (after Komsa and others, Phys. Rev. X 4, 031044), with r²SCAN+rVV10's static polarisabilities and the far atoms' potentials.", "lab_check_and_known_error": "This kind missed its lab check for levels, sites and ionisation energies, and passed it for the type of doping. The levels were measured by tunnelling in Mo and W dichalcogenides on substrates, while these sheets are free, and are themselves uncertain by 0.1 to 0.35 eV. With spin–orbit shifts added, HSE06's one-electron levels missed 21 measured depths by 0.30 eV on average (14% of the gap, against a mark of 10%), mostly by being shallower, and ordered 87% of clearly different pairs rightly. Its charge transition levels missed 12 by 0.29 eV (15%), the screened hybrid's by 0.27 (14%), and both ordered only 55% rightly. HSE06 had the measured type of doping in 24 of 26 cases, and the site, shape or spin in 10 of 14, some of them measured on thicker crystals, and two hosts' ionisation energies missed by 3% on average. Before doubtful measurements were set aside those were 25 of 29, 10 of 15 and, for three hosts, 6%. No formation energy was checked against a measurement. In r²SCAN+rVV10, and mostly in Mo and W dichalcogenides, a cell about twice as large moved formation energies and levels by 0.02 eV on average (under 1% of the mean energy or gap), though a shallow carrier's can move by 0.2. In that functional VASP repeated 49 formation energies to 0.02 eV on average (0.7% of their mean size), and 99 levels to under 0.01 eV (0.3% of the gap). In 59 cases from across this kind, a search with three times the starts found an HSE06 state that was over 0.1 eV lower (4% of a typical gap) at 10 of 195 charges, by up to 0.85 eV, though at none in a Mo or W dichalcogenide.", "definitions": "A defect counts as named while its guests stay near their sites and no other atom leaves its own by most of a bond. Other defects of the same atoms, such as swaps, weren't searched in full. Charge transition levels are thermodynamic, between the lowest shapes and spins found at each charge, and include the weakly screened energy of charging a sheet in vacuum. Of the band gaps, only the screened hybrid's and G₀W₀'s have that energy too, so a level just beyond another method's edge (a negative depth) can be inside a free sheet's gap. The screened hybrid's depths can be a few tenths of an eV too large, as its gap is mostly wider than G₀W₀'s and lacks spin–orbit coupling. A substrate or a dielectric would narrow the gap, and make donors and acceptors shallower. A carrier spreads over the cell if its mean weight on the outer half of the atoms is over 60% of that on all. A charge that is only such a carrier isn't counted, and a method that doesn't hold a charge has no value for its levels. A defect that is positive at mid-gap acts as a donor, and one that is negative as an acceptor, while a neutral one may still be a deep trap. There two charges are given where a level lies within 0.1 eV, and a neutral defect's spread carrier counts as given up. The screening length is 2π times the in-plane polarisability. One-electron levels are Kohn–Sham eigenvalues above that method's valence band, aligned by the far atoms with no charge correction. They're among the ten bands on either side of the last filled one, less those that spread over the cell. Without spin or spin–orbit coupling each holds two electrons. HSE06's solid reservoirs have r²SCAN+rVV10's cells, which are scaled to its own minimum unless they hold layers, chains or molecules. In a limit that is rich in one of the host's elements, the monolayer sets the other's, and no further compound is considered. A method in which the monolayer is unstable against its elements has no such limits. Heights count from the bent sheet, and nearest atoms are in Å from the defect's middle, with z along the normal. Moments are Hirshfeld's. A small v is a vacancy.", "notes": ["In HSE06 and r²SCAN+rVV10 neutral B_ad is metastable, since the same atoms are lower as another defect, which is described at the end. No barrier between them was calculated, and no other neutral value is of that form.", "B_ad(0) is counted, in r²SCAN+rVV10 and the runs that start from it, with another shape. There: One B lies 1.58 Å from the sheet's middle plane, in line with a site of W along the normal, with 3 Se at 1.93 and 2.09 (×2) Å and 1 W at 2.04 Å. Of the host's atoms, these have drawn together: W–W from 3.30 to 2.91 Å and W–W from 3.30 to 2.92 Å. Of the host's atoms, these have drawn apart: Se–W from 2.53 to 3.53 Å.", "B_ad(-1) is counted, in r²SCAN+rVV10 and the runs that start from it, with a net spin of 0 μB and another shape. There: One B lies 0.18 Å beyond the sheet's outer plane of atoms, in line with a site of W along the normal, with 3 Se at 1.92 and 2.04 (×2) Å and 1 W at 2.11 Å. Of the host's atoms, these have drawn together: W–W from 3.30 to 2.90 Å. Of the host's atoms, these have drawn apart: Se–W from 2.53 to 3.27 Å.", "B_ad(-1) has another spin within 0.05 eV in HSE06, so its spin is undecided.", "In HSE06 the level to the charge +2 lies well inside the valence band, and isn't listed.", "At the charge -2 the atoms ended in HSE06 as another defect than when neutral, or didn't settle, so the levels and the stable charges leave it out.", "In HSE06 the charge -1 is stable over less than 0.15 eV, which is within the method's error."], "host_values": {"lattice_constants_Å": {"HSE06": [3.287], "r²SCAN+rVV10": [3.299], "rev-vdW-DF2": [3.304]}, "bonds_in_HSE06_Å": {"W–Se": [2.52]}, "band_gap_eV": {"HSE06": 2.08, "screened hybrid": 2.58, "r²SCAN+rVV10": 1.7, "rev-vdW-DF2": 1.6, "r²SCAN+rVV10 with spin–orbit coupling": 1.41, "G₀W₀ from r²SCAN, on HSE06's structure": 2.35}, "valence_band_from_the_vacuum_eV": {"HSE06": -5.47, "screened hybrid": -5.77, "r²SCAN+rVV10": -5.34, "rev-vdW-DF2": -5.31, "r²SCAN+rVV10 with spin–orbit coupling": -5.09}, "static_screening_length_in_r²SCAN+rVV10_Å": 44.1, "formation_energy_eV_per_formula_unit": {"HSE06": -1.94, "r²SCAN+rVV10": -1.62, "rev-vdW-DF2": -1.48}}, "formation_energy_when_neutral_eV": {"caution": "Some of these results are doubtful; see the notes after them.", "from α-B": {"HSE06": 4.25, "r²SCAN+rVV10": 4.17, "rev-vdW-DF2": 4.05}, "notes_on_the_results": {"caution": ["At the charge 0, r²SCAN+rVV10 has another shape or spin than HSE06, and rev-vdW-DF2 starts from that. At the charge 0 the same atoms were 1.4 eV lower as another defect, in HSE06, which isn't counted."]}}, "energy_released_as_the_free_neutral_atom_joins_the_sheet_eV": {"HSE06": 1.96, "r²SCAN+rVV10": 2.13, "rev-vdW-DF2": 2.15}, "charge_with_the_Fermi_level_at_mid_gap": {"HSE06": "+1 or 0", "screened hybrid": "+1 or 0", "r²SCAN+rVV10": "+1 or 0", "rev-vdW-DF2": "+1 or 0"}, "charges_stable_within_the_gap": {"HSE06": [1, 0, -1], "screened hybrid": [1, 0, -1]}, "charge_transition_levels": [{"transition": "(+1/0)", "caution": "Some of these results are doubtful; see the notes after them.", "from_the_vacuum_eV": {"HSE06": -4.47, "screened hybrid": -4.48, "r²SCAN+rVV10": -4.53, "rev-vdW-DF2": -4.56, "r²SCAN+rVV10 with spin–orbit coupling": -4.53}, "above_the_valence_band_eV": {"HSE06": 1.0, "screened hybrid": 1.29, "r²SCAN+rVV10": 0.82, "rev-vdW-DF2": 0.76, "r²SCAN+rVV10 with spin–orbit coupling": 0.56}, "below_the_conduction_band_eV": {"HSE06": 1.08, "screened hybrid": 1.29, "r²SCAN+rVV10": 0.88, "rev-vdW-DF2": 0.84, "r²SCAN+rVV10 with spin–orbit coupling": 0.85}, "notes_on_the_results": {"caution": ["At the charge 0, r²SCAN+rVV10 has another shape or spin than HSE06, and rev-vdW-DF2 starts from that. At the charge +1 the same atoms were 0.4 eV lower as another defect, in r²SCAN+rVV10, which isn't counted. At the charge 0 the same atoms were 1.4 eV lower as another defect, in HSE06, which isn't counted."]}}, {"transition": "(0/-1)", "caution": "Some of these results are doubtful; see the notes after them.", "from_the_vacuum_eV": {"HSE06": -3.49, "screened hybrid": -3.55, "r²SCAN+rVV10": -3.64, "rev-vdW-DF2": -3.83, "r²SCAN+rVV10 with spin–orbit coupling": -3.63}, "above_the_valence_band_eV": {"HSE06": 1.98, "screened hybrid": 2.22, "r²SCAN+rVV10": 1.71, "rev-vdW-DF2": 1.49, "r²SCAN+rVV10 with spin–orbit coupling": 1.46}, "below_the_conduction_band_eV": {"HSE06": 0.09, "screened hybrid": 0.36, "r²SCAN+rVV10": -0.01, "rev-vdW-DF2": 0.11, "r²SCAN+rVV10 with spin–orbit coupling": -0.05}, "notes_on_the_results": {"caution": ["At the charge 0, r²SCAN+rVV10 has another shape or spin than HSE06, and rev-vdW-DF2 starts from that. At the charge -1, r²SCAN+rVV10 has another shape or spin than HSE06, and rev-vdW-DF2 starts from that. At the charge 0 the same atoms were 1.4 eV lower as another defect, in HSE06, which isn't counted. At the charge -1 the same atoms were 0.4 eV lower as another defect, in HSE06, which isn't counted."]}}], "agreement_of_the_methods": "HSE06, r²SCAN+rVV10 and rev-vdW-DF2 agree on the sign of the formation energy from the elements, and span 0.20 eV, or 5% of the largest. HSE06, screened hybrid, r²SCAN+rVV10 and rev-vdW-DF2 agree on its charge at mid-gap, though a level lies close to there. From the vacuum, the 4 functionals' (+1/0) levels span 0.09 eV, or 4% of HSE06's gap. From the vacuum, the 4 functionals' (0/-1) levels span 0.34 eV, or 16% of HSE06's gap.", "states": [{"charge": 1, "method": "HSE06", "net_spin_μB": 0, "structure": "One B lies 0.36 Å beyond the sheet's outer plane of atoms, in line with a site of W along the normal, with 3 Se at 1.99 Å and 1 W at 2.12 Å.", "Bader_charges_e": ["B +0.48"], "one_electron_levels_in_the_gap_eV": {"HSE06": ["0.24: filled, 43% on W, 35% on Se, 23% on B", "1.77 (×2): empty, 59% on W, 38% on Se"], "r²SCAN+rVV10 with spin–orbit coupling": ["0.02 (×2): filled", "1.11 (×2): empty", "1.14 (×2): empty"]}, "charge_correction_eV": 0.75, "nearest_atoms": ["B 0.00 0.00 2.04", "Se -1.71 -0.99 1.83", "Se 0.00 1.97 1.83", "Se 1.71 -0.99 1.83", "W 0.00 0.00 -0.07", "Se 0.00 -3.83 1.69", "Se 3.32 1.91 1.69", "W -3.27 0.03 0.02", "Se -3.32 1.92 1.69", "W -1.61 -2.85 0.02", "W -1.66 2.81 0.02", "W 1.61 -2.85 0.02", "W 3.27 0.03 0.02", "W 1.66 2.82 0.02"]}, {"charge": 0, "method": "HSE06", "net_spin_μB": 1, "structure": "One B lies 0.06 Å beyond the sheet's outer plane of atoms, in line with a site of W along the normal, with 3 Se at 1.97 (×2) and 2.06 Å and 1 W at 2.09 Å. Of the host's atoms, these have drawn apart: Se–W from 2.52 to 3.12 Å (×2).", "largest_moments_μB": ["W 0.69", "Se 0.06", "Se 0.06"], "Bader_charges_e": ["B +0.52"], "one_electron_levels_in_the_gap_eV": {"HSE06": ["0.21: up, filled, 48% on W, 37% on Se, 15% on B", "0.75: up, filled, 62% on W, 35% on Se", "1.96: up, empty, 55% on W, 40% on Se, 5% on B", "0.29: down, filled, 45% on W, 37% on Se, 18% on B", "2.03 (×2): down, empty, 60% on W, 37% on Se"], "r²SCAN+rVV10 with spin–orbit coupling": ["0.68: filled", "0.97: empty", "1.30: empty", "1.36: empty"]}, "nearest_atoms": ["B 0.00 0.00 1.69", "Se -0.16 1.95 1.93", "Se 1.61 -1.12 1.93", "Se -1.78 -1.03 1.60", "W -0.24 -0.14 -0.38", "W 3.10 -0.10 0.02", "W 1.46 2.74 0.02", "Se 3.12 1.80 1.67", "W -1.80 2.73 0.00", "W 1.46 -2.92 0.00", "W -3.46 -0.07 -0.07", "W -1.79 -2.96 -0.07", "Se -3.46 1.79 1.63", "Se -0.18 -3.89 1.63"], "next_states_found": [{"higher_by_eV": {"HSE06": 0.03}, "net_spin_μB": 1, "structure": "One B lies 1.60 Å from the sheet's middle plane, in line with a site of W along the normal, with 3 Se at 1.93 and 2.08 (×2) Å and 1 W at 2.04 Å. Of the host's atoms, these have drawn together: W–W from 3.29 to 2.92 Å (×2). Of the host's atoms, these have drawn apart: Se–W from 2.52 to 3.49 Å."}]}, {"charge": -1, "method": "HSE06", "net_spin_μB": 2, "structure": "One B lies 0.05 Å beyond the sheet's outer plane of atoms, in line with a site of W along the normal, with 3 Se at 1.99 Å and 1 W at 2.13 Å. Of the host's atoms, these have drawn apart: Se–W from 2.52 to 3.04 Å (×3).", "largest_moments_μB": ["W 1.12", "Se 0.07", "Se 0.07", "Se 0.07"], "Bader_charges_e": ["B +0.59"], "one_electron_levels_in_the_gap_eV": {"HSE06": ["0.43: up, filled, 41% on W, 38% on Se, 21% on B", "1.18 (×2): up, filled, 61% on W, 36% on Se", "0.55: down, filled, 39% on W, 37% on Se, 23% on B"], "r²SCAN+rVV10 with spin–orbit coupling": ["0.20 (×2): filled", "0.76 (×2): filled"]}, "charge_correction_eV": 0.77, "nearest_atoms": ["B 0.00 0.00 1.67", "Se 0.00 1.98 1.84", "Se 1.72 -0.99 1.85", "Se -1.72 -0.99 1.84", "W 0.00 0.00 -0.46", "W 3.27 -0.01 -0.03", "W -1.63 2.83 -0.03", "W 1.64 -2.83 -0.03", "W 1.63 2.83 -0.03", "W -3.27 -0.01 -0.03", "W -1.64 -2.83 -0.03", "Se 3.28 1.89 1.63", "Se -3.28 1.89 1.63", "Se 0.00 -3.79 1.63"], "next_states_found": [{"higher_by_eV": {"HSE06": 0.0}, "net_spin_μB": 0, "structure": "One B lies 0.17 Å beyond the sheet's outer plane of atoms, in line with a site of W along the normal, with 3 Se at 1.93 and 2.03 (×2) Å and 1 W at 2.10 Å. Of the host's atoms, these have drawn together: W–W from 3.29 to 2.92 Å. Of the host's atoms, these have drawn apart: Se–W from 2.52 to 3.24 Å."}]}], "lowest_neutral_shapes_of_the_search": [{"method": "r²SCAN+rVV10, roughly, in the small cell", "above_the_lowest_eV": 0.0, "net_spin_μB": 1, "structure": "One B lies 1.58 Å from the sheet's middle plane, in line with a site of W along the normal, with 3 Se at 1.93 and 2.09 (×2) Å and 1 W at 2.05 Å. Of the host's atoms, these have drawn together: W–W from 3.30 to 2.89 Å and W–W from 3.30 to 2.91 Å. Of the host's atoms, these have drawn apart: Se–W from 2.53 to 3.53 Å."}, {"method": "r²SCAN+rVV10, roughly, in the small cell", "above_the_lowest_eV": 0.05, "net_spin_μB": 1, "structure": "One B lies 0.09 Å beyond the sheet's outer plane of atoms, in line with a site of W along the normal, with 3 Se at 1.98 (×2) and 2.06 Å and 1 W at 2.10 Å. Of the host's atoms, these have drawn apart: Se–W from 2.53 to 3.11 Å (×2)."}, {"method": "r²SCAN+rVV10, roughly, in the small cell", "above_the_lowest_eV": 0.07, "net_spin_μB": 1, "structure": "One B lies 0.20 Å beyond the sheet's outer plane of atoms, in line with a site of W along the normal, with 3 Se at 1.96, 2.00 and 2.02 Å and 1 W at 2.12 Å. Of the host's atoms, these have drawn apart: Se–W from 2.53 to 3.08 Å."}], "the_same_neutral_atoms_as_another_defect": {"lower_by_eV": {"HSE06": 1.35, "r²SCAN+rVV10": 1.38}, "method": "HSE06", "net_spin_μB": 1, "structure": "One Se lies 1.13 Å outwards and 0.70 Å sideways from a site of Se, with 1 B at 1.83 Å and 1 W at 2.85 Å. From it, that site's other neighbours are 2 W at 3.70 Å. One B lies 0.41 Å inwards and 0.26 Å sideways from a site of Se, with 1 Se at 1.83 Å and 3 W at 2.20 (×2) and 2.35 Å."}, "run_times": ["r²SCAN+rVV10 single point in our DFT code (48 atoms): 18 s on 4 vCPUs (AMD EPYC).", "r²SCAN+rVV10 rough relaxations of the search, up to eight in turn, in our DFT code, 23 runs (49 atoms): 44 to 7,703 s each on 4 vCPUs (AMD EPYC, Intel Xeon).", "relaxations with a learned potential, and not DFT (49 atoms): 4 s on one shared H100.", "relaxations with the learned potential PET-MAD, and not DFT (49 atoms): 117 s on 16 vCPUs (AMD EPYC).", "r²SCAN+rVV10 single point in our DFT code, 7 runs (108 to 109 atoms): 36 to 395 s each on 16 vCPUs (AMD EPYC, Intel Xeon).", "r²SCAN+rVV10 relaxation in our DFT code, 13 runs (109 atoms): 104 to 679 s each on 16 vCPUs (AMD EPYC, AMD EPYC 9755, Intel Xeon, Intel Xeon 6975P-C).", "HSE06 single point in our DFT code (108 atoms): 14 s on one H200.", "HSE06 relaxation in our DFT code, 7 runs (109 atoms): 394 to 890 s each on 16 vCPUs (AMD EPYC, Intel Xeon, Intel Xeon 6975P-C).", "HSE06 relaxation in our DFT code, 8 runs (109 atoms): 14 to 53 s each on one H100.", "r²SCAN+rVV10 search for a lower electronic state in our DFT code, 7 runs (109 atoms): 306 to 1,387 s each on 16 vCPUs (AMD EPYC, Intel Xeon, Intel Xeon 6975P-C).", "HSE06 search for a lower electronic state in our DFT code, 8 runs (109 atoms): 37 to 58 s each on one H100.", "screened hybrid single point in our DFT code (108 atoms): 24 s on one H100.", "screened hybrid single point with a search for a lower electronic state in our DFT code, 5 runs (109 atoms): 46 to 155 s each on one H100.", "rev-vdW-DF2 single point in our DFT code (108 atoms): 27 s on 16 vCPUs (AMD EPYC).", "rev-vdW-DF2 relaxation with a search for a lower electronic state in our DFT code, 5 runs (109 atoms): 87 to 811 s each on 16 vCPUs (AMD EPYC, Intel Xeon).", "r²SCAN+rVV10 spin–orbit single point in our DFT code (108 atoms): 14 s on one H100.", "r²SCAN+rVV10 spin–orbit single point with a search for a lower electronic state in our DFT code, 5 runs (109 atoms): 20 to 55 s each on one H100."]}